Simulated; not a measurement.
{"formula": "K3P7", "space_group": "P4_1", "property": "relaxed structure and formation energy", "method": {"name": "r²SCAN+rVV10", "program": "dft"}, "notes": ["A learned potential took the relaxation's first steps, and DFT finished it. No distortion of lower symmetry was looked for, except any that an order of spins or orbitals brings, so the crystal may be unstable against one.", "The hull is built from a list of measured and predicted phases of these elements, in the same method. Most of those were relaxed by a learned potential and then loosely by DFT, which in a few left the potential's cell as it was.", "A label such as K1 counts that element's sites, in the structure's order.", "The formation energy is relative to bcc K and black P (measured enthalpies usually start from red P or else from white P, which lies higher).", "The gap in r²SCAN+rVV10 is typically 20 to 30% too narrow, by our tests."], "structure": {"cell": {"a": 8.404, "c": 15.647}, "sites": [["K", "4a", 0.0364, 0.1587, 0.0063], ["K", "4a", 0.2524, 0.3816, 0.5], ["K", "4a", 0.2624, 0.5861, 0.9046], ["P", "4a", -0.0016, 0.6773, 0.301], ["P", "4a", 0.0273, 0.3548, 0.1872], ["P", "4a", 0.0139, 0.7393, 0.157], ["P", "4a", 0.1031, 0.4465, 0.3108], ["P", "4a", 0.1221, 0.5354, 0.1006], ["P", "4a", 0.218, 0.3504, 0.7165], ["P", "4a", 0.2288, 0.5964, 0.6851]], "relaxed_in": "r²SCAN+rVV10", "before_relaxation": {"source": "a guess, made by putting other elements into another crystal's structure, and relaxing or resizing it with learned potentials", "space_group": "P4_1", "cell": {"a": 8.592, "c": 15.748}, "sites": [["K", "4a", 0.0315, 0.1625, 0], ["K", "4a", 0.2633, 0.3848, 0.4981], ["K", "4a", 0.2635, 0.5976, 0.9087], ["P", "4a", 0.0021, 0.6633, 0.3006], ["P", "4a", 0.0068, 0.3511, 0.1843], ["P", "4a", 0.0119, 0.7286, 0.1582], ["P", "4a", 0.0925, 0.432, 0.3069], ["P", "4a", 0.1018, 0.5253, 0.098], ["P", "4a", 0.2158, 0.3502, 0.7211], ["P", "4a", 0.2404, 0.5894, 0.6886]]}}, "values": {"formation_energy_eV_per_atom": -0.493, "energy_above_hull_meV_per_atom": 0, "cohesive_energy_eV_per_atom": 3.25, "band_gap_eV": 2.48, "gap_is_direct": false, "least_direct_gap_eV": 2.53, "density_g_per_cm3": 2.01, "volume_Å3_per_atom": 27.63, "magnetic_order": "none", "dimensions_of_bonding": 3, "is_polar": true, "nearest_neighbours_Å": {"P–P": 2.13, "K–P": 3.26}, "neighbours": {"K1": "8 P at 3.28 to 3.57 Å [3 more P at 4.13 to 4.24 Å]", "K2": "10 P at 3.26 to 3.66 Å [2 more P at 4.36 to 4.48 Å]", "K3": "9 P at 3.26 to 3.90 Å [1 more P at 4.21 Å]", "P1 and P6": "3 P at 2.13 to 2.32 Å and 4 K at 3.35 to 3.57 Å", "P2": "3 P (1 at 2.18 and 2 at 2.19 Å) and 3 K (2 at 3.28 and 1 at 3.38 Å)", "P3": "3 P (1 at 2.13, 1 at 2.29 and 1 at 2.32 Å) and 3 K (1 at 3.28, 1 at 3.42 and 1 at 3.47 Å)", "P4": "2 P at 2.14 and 2.18 Å (98° apart) and 4 K at 3.26 to 3.90 Å", "P5": "2 P at 2.13 and 2.19 Å (98° apart) and 5 K at 3.31 to 3.66 Å", "P7": "2 P at 2.13 and 2.19 Å (98° apart) and 4 K at 3.26 to 3.45 Å"}, "lowest_mixture_of_other_formulas": [{"formula": "K3P11", "space_group": "Pbcn", "share_of_atoms": 0.538, "formation_energy_eV_per_atom": -0.373, "structure_is_from": "the Materials Project"}, {"formula": "K2P3", "space_group": "Fddd", "share_of_atoms": 0.462, "formation_energy_eV_per_atom": -0.56, "structure_is_from": "the Materials Project"}], "energy_above_that_mixture_meV_per_atom": -33}, "notes_on_the_results": {"notes": ["Learned potentials relaxed some other structures of this formula and put them higher, and DFT didn't calculate them, so one may still be lower. The nearest is in space group P2_12_12_1, and is estimated to lie about 45 meV per atom higher.", "The relaxed crystal is itself among the listed phases, one built by analogy with a form of Cs₃P₇.", "No moments survive from a start with parallel spins.", "The band gap is indirect, from Γ to X. The least direct gap lies at X."], "on_the_method": {"known_error": "On compounds with a large volume per atom in our tests, it missed measured formation enthalpies by 0.06 eV per atom and volumes by 1.7% on average. Its competing phases and elements may have used any of our builds. Put on one zero, their energies agreed within 0.13 meV per atom in nine of ten, but about one magnetic run in fifty ended in another state."}}, "run_times": {"relaxation_and_ground_state": ["The learned potential PET-MAD, first guess at the structure, which DFT may not use (40 atoms): 17 s on 4 vCPUs (AMD EPYC).", "r²SCAN+rVV10 single point, 2 runs (40 atoms): 22 s (8 k-points, spin-polarised) and 27 s (75 k-points) on 16 vCPUs (Intel Xeon).", "r²SCAN+rVV10 relaxation (40 atoms, 8 k-points, 8 steps): 28 s on 16 vCPUs (Intel Xeon).", "r²SCAN+rVV10 single point with band energies, 3 runs (40 atoms, 8 k-points): from 53 s (bands at 18 k-points) to 2.1 min (bands at 52 k-points) on 16 vCPUs (Intel Xeon), summing to 4.6 min.", "Together these used 96 vCPU-minutes."]}}